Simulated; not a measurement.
{"formula": "Ba2SrGa", "space_group": "P4/mmm", "property": "plasma frequency and Fermi velocity", "method": {"name": "r²SCAN", "program": "The DFT code and BoltzTraP2 26.3.1", "known_error": "In our tests on 28 metals, its plasma frequencies missed the measured ones by 13% in the median and were mostly too high, most of all in the magnets Fe and FeSn, at 1.7 and 2.6 times the measured."}, "notes": ["BoltzTraP2 interpolated the bands from 387 irreducible k-points. The sums over the Fermi surface are at 300 K, without spin–orbit coupling. The plasma frequency is Drude's, unscreened. All electrons are taken to have one mean free path λ, which isn't calculated. Correlations that make electrons heavier are left out.", "These are the figures of the magnetic order that is given, and can change much with that order."], "structure": {"cell": {"a": 4.144, "c": 10.994}, "sites": [["Ba", "2g", 0, 0, 0.3266], ["Sr", "1c", 0.5, 0.5, 0], ["Ga", "1d", 0.5, 0.5, 0.5]], "relaxed_in": "r²SCAN", "starting_structure": "a calculated one from the Alexandria database"}, "values": {"plasma_frequency_eV": 2.31, "rms_fermi_velocity_1e5_m_per_s": 4.03, "resistivity_times_mean_free_path_1e-16_ohm_m2": 40.7, "lowest_plasma_frequency_eV": 0.52, "highest_plasma_frequency_eV": 2.81, "resistivity_times_mean_free_path_along_best_axis_1e-16_ohm_m2": 27.7, "resistivity_times_mean_free_path_along_worst_axis_1e-16_ohm_m2": 649}, "ground_state": {"method": "r²SCAN", "program": "dft", "energy_above_hull_meV_per_atom": null, "magnetic_order": "antiferromagnetic", "kind_of_order_is_decided_in_this_method": false}, "notes_on_the_results": {"notes": ["The plasma frequency is 2.81 eV in the ab plane and 0.52 along c, with a root mean square of 2.31. On their own k-mesh, these sums have 0.59 states per eV and atom at the Fermi level.", "The resistivity times λ is 27.7 × 10⁻¹⁶ Ω m² in the ab plane and 649 along c, with a harmonic mean of 40.7.", "The remaining notes are on the crystal's structure and ground state.", "The magnetic order is undecided, since the lowest states are too close to rank with confidence. The spin density's absolute value adds up to 1.44 μB per formula unit, and the moments within atomic spheres, without their signs, to 0.31. Before it's relaxed, this state lies 9.5 meV per atom below the one without spin. DFT often gives a metal weak moments that the real one lacks, so this one's may not be real.", "The energy above the hull has no value, since the competing phases weren't searched for spins that no one atom holds, which could lower them too."]}, "run_times": {"this_property": ["r²SCAN single point with band energies, 6 runs (8 atoms, 576 k-points, spin-polarised): from 1.9 min (bands at 40 k-points) to 4.5 min (bands at 156 k-points) on 4 vCPUs (Intel Xeon), summing to 17 min.", "r²SCAN single point with band energies (8 atoms, 576 k-points, bands at 387 k-points, spin-polarised): 73 s on 16 vCPUs (Intel Xeon).", "BoltzTraP2, band interpolation and Boltzmann transport, 4 runs (8 atoms, 12 bands): from 5 s (40 irreducible k-points) to 9 s (387 irreducible k-points) on 4 vCPUs, summing to 31 s.", "Together these used 89 vCPU-minutes."]}}